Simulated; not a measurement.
{"formula": "Ca3LaRhO6", "space_group": "R-3c", "property": "Seebeck coefficient against doping and temperature", "of": {"carriers": "holes"}, "method": {"name": "Boltzmann equation at a constant relaxation time, on r²SCAN's bands with spin–orbit coupling", "program": "The DFT code and BoltzTraP2 26.3.1", "known_error": "In our only tests with gaps over 1 eV in r²SCAN, on three oxides and TiCoSb, whose gaps reach 2.2 eV, it fell short of all 14 measured coefficients, typically by a third."}, "notes": ["BoltzTraP2 interpolated the bands from 116 k-points that symmetry leaves distinct, and misses further points near the edges by about 1 meV.", "Each mass is that of one parabolic band with as many holes and the same conductivity or Seebeck coefficient.", "The values without an axis are for grains of all orientations side by side.", "While one sign of carrier conducts, the coefficient depends on how the relaxation time changes with energy, and not on its length. The second set of values has scattering in proportion to the density of states, which in doped crystals missed measurements by more, nearly always falling short, and sometimes had the wrong sign.", "Doping only moves the Fermi level in the static crystal's bands, which is crude at 10²¹ per cm³. Phonon drag and polarons are left out, and whether the crystal can be so doped or so heated isn't calculated.", "The remaining notes are on the crystal's structure and ground state.", "In our tests on compounds of Rh, Ir, Pd, Pt or Au with oxygen or a halogen, the gap in r²SCAN was typically 30 to 50% narrower than HSE06's, which may itself be too wide."], "caution": "Some of these results are doubtful; see the notes after them.", "values": {"net_doping_per_cm3": [1e+18, 1e+19, 1e+20, 1e+21], "seebeck_coefficient_microvolt_per_K": {"300 K": [720, 522, 324, 131], "600 K": [776, 578, 379, 181], "900 K": [806, 608, 409, 210]}, "seebeck_coefficient_with_scattering_by_density_of_states_microvolt_per_K": {"300 K": [683, 485, 289, 112], "600 K": [757, 558, 360, 166], "900 K": [791, 592, 394, 196]}, "seebeck_coefficient_by_axis_microvolt_per_K": {"a": {"300 K": [714, 515, 318, 126], "600 K": [774, 576, 377, 180], "900 K": [808, 610, 411, 214]}, "c": {"300 K": [728, 530, 332, 137], "600 K": [779, 580, 382, 182], "900 K": [803, 605, 406, 206]}}, "conductivity_over_relaxation_time_1e18_per_ohm_m_s": {"300 K": [0.0078, 0.078, 0.77, 6.9], "600 K": [0.0059, 0.059, 0.58, 5.3], "900 K": [0.0046, 0.046, 0.46, 4.2]}, "conductivity_over_relaxation_time_by_axis_1e18_per_ohm_m_s": {"a": {"300 K": [0.0066, 0.066, 0.65, 5.6], "600 K": [0.0048, 0.048, 0.47, 4.3], "900 K": [0.0038, 0.038, 0.37, 3.5]}, "c": {"300 K": [0.01, 0.1, 1.0, 9.4], "600 K": [0.008, 0.08, 0.79, 7.3], "900 K": [0.0063, 0.063, 0.62, 5.8]}}, "fermi_level_below_the_valence_band_top_eV": {"300 K": [-0.16, -0.1, -0.04, 0.04], "600 K": [-0.37, -0.25, -0.13, 0.0], "900 K": [-0.6, -0.42, -0.24, -0.05]}, "conductivity_mass_in_electron_masses": {"300 K": [3.6, 3.6, 3.7, 4.1], "600 K": [4.8, 4.8, 4.9, 5.3], "900 K": [6.1, 6.1, 6.2, 6.6]}, "seebeck_mass_in_electron_masses": {"300 K": [5.8, 5.8, 5.7, 5.0], "600 K": [4.5, 4.5, 4.4, 4.1], "900 K": [3.7, 3.7, 3.7, 3.5]}, "highest_power_factor_over_relaxation_time_1e10_W_per_m_K2_s": {"300 K": 13, "600 K": 17, "900 K": 19}, "doping_at_that_power_factor_per_cm3": {"300 K": 6e+20, "600 K": 9e+20, "900 K": 1e+21}, "seebeck_coefficient_at_that_power_factor_microvolt_per_K": {"300 K": 178, "600 K": 188, "900 K": 210}, "gap_of_these_bands_eV": 2.31}, "structure": {"cell": {"a": 9.388, "c": 11.453}, "sites": [["Ca", "18e", 0.3717, 0, 0.25], ["La", "6a", 0, 0, 0.25], ["Rh", "6b", 0, 0, 0], ["O", "36f", 0.0356, 0.1974, 0.3973]], "relaxed_in": "r²SCAN", "starting_structure": "a guess, made by putting other elements into a known structure and scaling its cell"}, "ground_state": {"method": "r²SCAN", "program": "dft", "energy_above_hull_meV_per_atom": 104, "magnetic_order": "none"}, "notes_on_the_results": {"notes": ["The bands have a gap of 2.31 eV, against a gap of 2.32 eV without spin–orbit coupling. r²SCAN puts empty f bands too low and filled ones too high, so these results would be unreliable if the narrow f bands of La lay near a band edge, which this calculation doesn't tell.", "Within 0.3 eV of their top, the valence bands have maxima at the zone-boundary point k = (0.5, 0.5, 0) (3 valleys), at a point near k = (0, 0, 1) (2 valleys, 0.16 eV lower), at a point near k = (0, 0, 1.35) (2 valleys, 0.25 eV lower) and at the zone-boundary point k = (0, 1, 0.5) (one valley, 0.27 eV lower). Here k is in the reciprocal axes of the conventional cell. Valleys with a barrier of under 15 meV between them count as one.", "The highest power factor is sought among the dopings of 10¹⁷ to 10²¹ per cm³ that give the coefficient the carriers' own sign, and leave the Fermi level within 0.5 eV of the gap. At 900 K it is still rising at one of those limits."]}, "run_times": {"this_property": ["r²SCAN+SOC single point with band energies, 2 runs (22 atoms, 32 k-points): 24 s (bands at 23 k-points) and 2.2 min (bands at 133 k-points) on 16 vCPUs (Intel Xeon).", "BoltzTraP2, band interpolation and Boltzmann transport (22 atoms, 11 bands, 116 irreducible k-points): 3 s on 4 vCPUs (AMD EPYC).", "BoltzTraP2, band interpolation and search for valleys (22 atoms, 11 bands, 116 irreducible k-points): 2 s on 4 vCPUs (AMD EPYC).", "Together these used 42 vCPU-minutes."]}}